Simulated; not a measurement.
{"formula": "Sc2Ni9Sn", "space_group": "P4/mmm", "property": "optical response and colour of a metal", "method": {"name": "r²SCAN", "program": "dft", "known_error": "In our tests on 21 metals, its reflectance near 633 nm missed the measured one by 4 percentage points in the median, but by 19 to 28 in copper, TiN and AuAl₂, and in an earlier test by 38 in VN."}, "notes": ["The spectrum is that of independent particles, without local fields or spin–orbit coupling. The free electrons' damping isn't calculated, but taken as 0.1 eV. The transitions between bands are smeared by 0.1 eV, and their lifetimes, which would smooth peaks and dips, are left out.", "A reflectance is a flat surface's at normal incidence, and the colour is that of its mirror reflection in daylight. They and ε are means over polarisations. The film is free-standing and has that mean ε, and the sunlight is AM1.5G. The sphere is far smaller than the wavelength, and a value for a range is a mean over photon energy.", "These are the figures of the magnetic order that is given, and can change much with that order. The plasma energy and colour can be far off if the moments are false.", "The lowest plasmon is taken as the first energy at which ε₁ rises through zero with an ε₂ under 2, or under 5 if that zero is sharp. The strongest peak of energy loss can lie far higher. Over 8 eV ε₁ often grazes zero, so the plasmon can be many eV wide, and another zero could have counted. Its energy hasn't been tested against measurement."], "caution": "The crystal's structure or ground state is in some doubt; see the notes after the results.", "values": {"unscreened_plasma_energy_of_free_electrons_eV": 2.87, "least_unscreened_plasma_energy_over_polarisations_eV": 2.45, "polarisation_of_plasmon_and_onset": "across c", "lowest_plasmon_eV": 14.38, "interband_onset_eV": null, "reflectance_percent": {"450 nm": 52, "550 nm": 61, "633 nm": 64, "650 nm": 64}, "permittivity_at_633_nm": {"ε1": -6.7, "ε2": 28}, "interband_ε2": {"0.5 eV": 48, "0.75 eV": 50, "1 eV": 47, "1.25 eV": 42, "1.5 eV": 41, "2 eV": 26, "3 eV": 15, "5 eV": 7.9}, "plasmonic_quality_−ε1/ε2_at_633_nm": 0.24, "colour_CIELAB": {"L*": 83, "a*": -2, "b*": 8, "C*": 8}, "sunlight_absorbed_by_an_opaque_piece_percent": 39, "daylight_through_a_10_nm_film_percent": 18, "width_of_hyperbolic_range_eV": 0.0, "absorption_of_a_small_sphere_in_water_um2_per_um3": {"400 to 700 nm": 14, "700 to 1350 nm": 3.3}, "mean_interband_ε2_from_800_to_2500_nm": 46}, "structure": {"cell": {"a": 3.688, "c": 10.982}, "sites": [["Sc", "2g", 0, 0, 0.3341], ["Ni", "1c", 0.5, 0.5, 0], ["Ni", "2e", 0, 0.5, 0.5], ["Ni", "2h", 0.5, 0.5, 0.3314], ["Ni", "4i", 0, 0.5, 0.1667], ["Sn", "1a", 0, 0, 0]], "relaxed_in": "r²SCAN", "starting_structure": "a calculated one from the Alexandria database"}, "ground_state": {"method": "r²SCAN", "program": "dft", "energy_above_hull_meV_per_atom": 41, "magnetic_order": "ferromagnetic", "kind_of_order_is_decided_in_this_method": false}, "notes_on_the_results": {"notes": ["The free electrons' plasma energy is 2.87 eV (3.1 across c and 2.5 along c). The plasmon is given for light polarised across c, where the crystal conducts best. That polarisation's ε₁ first rises through zero at 0.40 eV, but with an ε₂ of 48 that is too damped to count as a plasmon. The lowest zero that is sharp, or has little loss, is the plasmon at 14.38 eV.", "Up to 8 eV, the mean ε₂ of the transitions between bands has a local peak of 54 at 0.6 eV. For light polarised across c, the ε₂ of the transitions between bands is already over 1 at 0.3 eV, the lowest energy that is looked at, so no onset is given. A clear window, in which it stays under 1 just above the plasmon, is looked for only where the plasmon lies under 5 eV.", "At 633 nm, depending on the polarisation, it reflects 63% across c and 66% along c, a contrast of 3 points.", "The absorption of a small sphere of it in water has no strong, clear peak between 0.5 and 5 eV, but rises to 67 μm² per μm³ by 5 eV. The sphere's plasmon needs ε₁ near −3.5 and a small ε₂.", "From 0.3 eV, the lowest energy that is looked at, to 0.40 eV, ε₁ is negative for one polarisation and positive for another, and that is the widest of several such stretches. But to count as hyperbolic it has to be larger in size than ε₂ in both, and no such range is 0.05 eV wide. Within that stretch it comes nearest at 0.35 eV, where ε is −18 + 54i across c and 19 + 67i along c.", "The remaining notes are on the crystal's structure and ground state.", "The magnetic order is undecided, since the lowest states are too close to rank with confidence. DFT often gives a metal weak moments that the real one lacks, so this one's may not be real."]}, "run_times": {"this_property": ["r²SCAN single point with independent-particle optics (12 atoms, 784 k-points, 196-point k-mesh for the optics, 205 bands, k·p interpolation between the k-points, spin-polarised): 2.0 min on 16 vCPUs (Intel Xeon)."]}}